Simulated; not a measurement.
{"formula": "TiOs", "space_group": "Pm-3m", "property": "electron–phonon coupling and superconductivity", "method": {"name": "Harmonic phonons and their coupling to the electrons by linear response in PBEsol, with spin–orbit coupling, and then the isotropic Eliashberg equations, with an assumed μ* of 0.13, the conventional value (arXiv:cond-mat/9604124), which we take at the phonons' root mean square energy", "program": "dft", "known_error": "In our tests on 11 heavy superconductors it gave 0.4 to 3.4 times the measured transition temperatures, and typically 0.8 times."}, "notes": ["The mesh of phonons stands for a supercell 13 Å wide. The electrons' smearing of 0.4 eV, with which the phonons were calculated, can hide a weak charge-density wave. For the sums over the Fermi surface, the phonons and their coupling were interpolated onto a much denser mesh.", "With an eighth of the points on the mesh for the Fermi surface, λ comes out within 1%. The full mesh's density of states is within 3% of the converged one. The phonons' own mesh wasn't refined. At q = (0.5, 0, 0) and q = (0.5, 0.5, 0) in the reciprocal axes of the cell that is given, where a distortion would double the primitive cell, the phonons are merely interpolated, so an instability there could be missed.", "A transition temperature of zero means that none was found down to 0.1 K.", "It's in PBEsol since we don't run r²SCAN's linear response with spin–orbit coupling."], "caution": "Some of these results are doubtful; see the notes after them.", "values": {"electron_phonon_coupling_lambda": 0.1, "lambda_by_the_element_that_moves": {"Ti": 0.06, "Os": 0.04}, "three_lowest_branches_share_of_lambda_percent": 35, "most_strongly_coupled_share_of_the_zone_that_gives_half_of_lambda_percent": 21, "superconducting_temperature_K": 0.0, "superconducting_temperature_at_other_mu_star_K": {"0.10": 0, "0.16": 0}, "superconducting_temperature_anisotropic_K": 0.0, "sommerfeld_coefficient_with_phonon_enhancement_mJ_per_K2_per_mol_of_formula_units": 0.98, "states_of_both_spins_at_fermi_level_per_eV_per_atom": 0.19, "plasma_energy_eV": 4.3, "root_mean_square_fermi_speed_1e6_m_per_s": 0.73, "coupling_weighted_logarithmic_mean_phonon_energy_meV": 26, "coupling_weighted_root_mean_square_phonon_energy_meV": 30, "lambda_times_mean_square_phonon_energy_meV2": 85, "phonon_energy_below_which_half_of_lambda_lies_meV": 30, "highest_phonon_energy_meV": 50}, "measured": ["Measured: superconducting temperature 0.46 K (B2)."], "structure": {"cell": {"a": 3.081}, "sites": [["Ti", "1a", 0, 0, 0], ["Os", "1b", 0.5, 0.5, 0.5]], "relaxed_in": "r²SCAN", "starting_structure": "a measured one from the Crystallography Open Database"}, "ground_state": {"method": "r²SCAN", "program": "dft", "energy_above_hull_meV_per_atom": 0, "magnetic_order": "none"}, "notes_on_the_results": {"notes": ["The values aren't for the structure given, but for the one to which it relaxes again in PBEsol without spin–orbit coupling, where its volume is 1.9% smaller."]}, "run_times": {"this_property": ["PBEsol single point (2 atoms, 500 k-points): 5 s on 4 vCPUs (AMD EPYC 7R43).", "PBEsol relaxation, 2 runs (2 atoms): 5 s (6,750 k-points, 4 steps) and 6 s (3,456 k-points, 5 steps) on 4 vCPUs.", "PBEsol+SOC DFPT electron–phonon coupling with its ground state, Boltzmann resistivity and Eliashberg equations (2 atoms, 1,458 k-points, 54-point q-mesh, 21,296-point fine k- and q-mesh): 12 min on 16 vCPUs (AMD EPYC).", "Together these used 3.1 vCPU-hours."]}}